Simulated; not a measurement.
{"formula": "TaRh3", "space_group": "Pm-3m", "property": "lattice thermal conductivity", "of": {"temperature_K": 300}, "method": {"name": "the phonons' Boltzmann equation with three-phonon, four-phonon and isotope scattering but none by electrons, and wave-like tunnelling between branches, on forces from r²SCAN", "program": "The DFT code, phono3py 4.13 and FourPhonon 1.3, with our own scripts for the force constants", "known_error": "In our test on six metals, against the lattice's part in published calculations that have the electrons' scattering, three came within 15% and three were about 2 to 4 times too high, and four carbides and nitrides that we checked for their high values were 4 to 9 times too high."}, "notes": ["The conductivity is a mean over directions, for the perfect lattice as it is at 0 K, whether or not that survives to this temperature.", "The force constants were fitted to the forces in 72 randomly displaced supercells, without the long-range forces of Born charges, which need a gap.", "In r²SCAN the crystal has no gap, or one of under 0.1 eV. Heat that electrons carry, which is most of a good metal's, is left out, and so is their scattering of phonons. In our test, InAs, InSb and black phosphorus, whose calculated gaps are under 0.1 eV, came within 13% of their measured conductivities. Cu, TiC and θ-TaN came within 15% of the lattice's part in published calculations that have that scattering, but W was 4 times as high. Al was about 2 to 3.5 times as high as published even without it.", "The strongest bonds set the cubic forces' share, which says little of a loosely held atom.", "The carriers' medians are weighted by the heat that each mode carries, and that of the free path needn't be the product of the other two. These medians follow whichever modes still carry the heat, so more scattering can raise them.", "Branches are counted from the lowest at each wavevector.", "The phonons' mesh has 3,375 wavevectors, and a listed mode's share of the heat is that of all its equivalent wavevectors together. The modes nearest Γ also stand for the longer waves that the mesh misses, so their shares, and those of the lowest frequencies, depend on the mesh. The four-phonon rates are sampled at random, so the lifetime and share of a mode that is scattered mostly that way can be far off.", "Tunnelling between branches is in the conductivity, and is left out of the shares of the heat and of the medians. Tunnelling isn't calculated again for any figure in grains, with one isotope or without four-phonon scattering.", "The grains' walls are taken to scatter every phonon.", "The heat capacity and the diffusivity too are the vibrations' alone.", "The supercells' electrons are smeared by 0.2 eV, which weakens any anomaly that comes from the Fermi surface.", "Wavevectors q are in the reciprocal axes of the conventional cell.", "The values leave out spin–orbit coupling."], "caution": "Some of these results are doubtful; see the notes after them.", "values": {"conductivity_W_per_m_K": 23, "isotopically_pure_conductivity_W_per_m_K": 23, "conductivity_in_100_nm_grains_W_per_m_K": 17, "lattice_thermal_diffusivity_mm2_per_s": 8.6, "isochoric_heat_capacity_MJ_per_m3_K": 2.72, "heat_carriers": {"median_free_path_nm": 30, "median_speed_km_per_s": 1.8, "median_lifetime_ps": 17, "percent_of_heat_capacity_that_carries_half_the_heat": 10}, "frequency_below_which_heat_is_carried_cm-1": {"50%": 125, "90%": 183}, "percent_of_heat_by_frequency_cm-1": {"0 to 40": 6, "40 to 60": 5, "60 to 80": 7, "80 to 100": 13, "100 to 120": 16, "120 to 140": 14, "140 to 160": 14, "160 to 180": 12, "180 to 200": 7, "over 200": 5}, "percent_of_heat_by_branch": {"1": 15, "2": 16, "3": 26, "4": 4, "5": 8, "6": 8, "7 to 12": 23}, "modes_that_carry_the_most_heat": [{"branch": 3, "at": "q = (1/15, 0, 0)", "equivalent_wavevectors": 6, "frequency_cm-1": 32, "speed_km_per_s": 5.5, "lifetime_ps": 75, "percent_of_heat": 2.3}, {"branch": 3, "at": "q = (1/5, 2/15, 1/15)", "equivalent_wavevectors": 48, "frequency_cm-1": 117, "speed_km_per_s": 4.2, "lifetime_ps": 23, "percent_of_heat": 1.9}, {"branch": 3, "at": "q = (2/15, 1/15, 0)", "equivalent_wavevectors": 24, "frequency_cm-1": 73, "speed_km_per_s": 5.3, "lifetime_ps": 16, "percent_of_heat": 1.3}, {"branch": 1, "at": "q = (1/15, 1/15, 0)", "equivalent_wavevectors": 12, "frequency_cm-1": 24, "speed_km_per_s": 2.9, "lifetime_ps": 88, "percent_of_heat": 1.3}, {"branch": 3, "at": "q = (1/15, 1/15, 0)", "equivalent_wavevectors": 12, "frequency_cm-1": 48, "speed_km_per_s": 5.8, "lifetime_ps": 22, "percent_of_heat": 1.3}, {"branch": 3, "at": "q = (2/15, 1/15, 1/15)", "equivalent_wavevectors": 24, "frequency_cm-1": 82, "speed_km_per_s": 5.4, "lifetime_ps": 16, "percent_of_heat": 1.3}, {"branch": 3, "at": "q = (2/15, 2/15, 1/15)", "equivalent_wavevectors": 24, "frequency_cm-1": 99, "speed_km_per_s": 5.0, "lifetime_ps": 18, "percent_of_heat": 1.1}, {"branch": 3, "at": "q = (1/5, 1/15, 0)", "equivalent_wavevectors": 24, "frequency_cm-1": 99, "speed_km_per_s": 4.7, "lifetime_ps": 18, "percent_of_heat": 1.0}], "heat_capacity_weighted_anharmonic_linewidth_percent_of_frequency": 0.35, "cubic_forces_at_classical_thermal_displacements_percent_of_harmonic": 13, "four_phonon_percent_of_heat_carrying_phonons_scattering": 18, "tunnelling_percent_of_conductivity": 1}, "structure": {"cell": {"a": 3.864}, "sites": [["Ta", "1a", 0, 0, 0], ["Rh", "3c", 0, 0.5, 0.5]], "relaxed_in": "r²SCAN", "starting_structure": "a measured one from the Crystallography Open Database"}, "ground_state": {"method": "r²SCAN", "program": "dft", "energy_above_hull_meV_per_atom": 0, "magnetic_order": "none"}, "notes_on_the_results": {"notes": ["Its phonons live so long that scattering by electrons, which is left out, may well dominate. So the conductivity may be several times too high, and fall too fast with temperature.", "The conductivity would be 29% higher without four-phonon scattering, and 6% lower in the relaxation-time approximation.", "Our own correction for the longest sound waves, which phono3py's mesh samples poorly, gives 3% of the conductivity.", "A separate calculation of its harmonic spectrum, by frozen waves, found no imaginary mode at its own wavevectors."]}, "run_times": {"this_property": ["Drawing of randomly displaced supercells: 1 s on 4 vCPUs (AMD EPYC).", "r²SCAN single point, 68 runs: from 14 s (20 atoms, 60 k-points) to 83 s (32 atoms, 80 k-points) on 16 vCPUs, summing to 36 min.", "r²SCAN single point, 8 runs (16 atoms): from 30 s (4×4×4 k-mesh) to 49 s (84 k-points) on 4 vCPUs (AMD EPYC), summing to 5.3 min.", "phono3py and FourPhonon, phonon Boltzmann transport with three-phonon scattering and randomly sampled four-phonon processes, after a fit of force constants to given forces (4 atoms, 3,375 three-phonon q-points): 80 s on 16 vCPUs (Intel Xeon).", "Together these used 10 vCPU-hours."]}}